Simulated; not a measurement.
{"formula": "K3La2ScTe6", "space_group": "C2/m", "property": "orbital make-up of the electronic states", "method": {"name": "r²SCAN+rVV10, with Löwdin's projections of the states", "program": "our DFT code", "known_error": "In our tests on 61 crystals, our DFT code and VASP agreed within 0.05 eV on a centre and 1 point on a share nine times in ten, but another choice of orbitals often changes a share by 10 to 60% of itself, and typically moves a centre by 0.1 eV, or by 0.3 for an early metal's d and 0.7 for a metal's p."}, "notes": ["Our DFT code projects the states on free atoms' orbitals, made orthogonal by Löwdin's method, and our own script averages over energy, so counts and shares are approximate.", "A shell's centre is the mean energy of the middle 80% of its filled states, over all its element's atoms, and its marks are the means around their 10% and 90% points. Its count includes its share of the bonds, so a formally empty shell has one too.", "Energies are from the valence-band top, and states are counted down to −12 eV, or −17 for K 3p, La 5d, Sc 3d, Te 5s and Te 5p. A shell may have gaps between its marks, so its centre is a mean and needn't be a level. Weight in a distant band can pull a mark far out, and the centre too.", "The shares of the highest filled and the lowest empty state are means over any states that are degenerate with them. Those within 0.3 eV can differ, since a flatter band nearby can outweigh that state.", "The rest of the states lies in shells that aren't named, such as most elements' outer s, or in no orbital, as between the atoms. Most metals' empty p shells aren't projected on, so their neighbours' counts and shares take in part of that weight.", "The d shells of La and Sc are wide enough to take in part of the neighbours' states, so their weight in the filled states can be too high.", "The f shell of La is empty in the free atom, so its count is mixed in from other states, and its weight in the filled states depends much on the projection.", "These states are calculated without spin–orbit coupling, which would split Te 5p.", "The remaining notes are on the crystal's structure and ground state.", "The gap in r²SCAN+rVV10 is typically 20 to 30% too narrow, by our tests.", "With spin–orbit coupling a gap in r²SCAN+rVV10 is usually too narrow, so it needn't be nearer the real one than the gap without."], "structure": {"cell": {"a": 7.891, "b": 13.673, "c": 8.498, "beta": 108.14}, "sites": [["K", "2a", 0, 0, 0], ["K", "4g", 0, 0.3271, 0], ["La", "4h", 0, 0.1658, 0.5], ["Sc", "2d", 0, 0.5, 0.5], ["Te", "4i", 0.2608, 0, 0.7146], ["Te", "8j", 0.2266, 0.344, 0.7126]], "relaxed_in": "r²SCAN+rVV10", "starting_structure": "a calculated one from the Alexandria database"}, "values": {"filled_shells": {"K 3p": {"electrons_per_atom": 6.0, "centre_eV": -13.62, "lower_mark_eV": -13.7, "upper_mark_eV": -13.6}, "La 5d": {"electrons_per_atom": 1.8, "centre_eV": null, "lower_mark_eV": null, "upper_mark_eV": -0.9}, "La 4f": {"electrons_per_atom": 0.2, "centre_eV": -0.85, "lower_mark_eV": -3.1, "upper_mark_eV": -0.3}, "Sc 3d": {"electrons_per_atom": 1.6, "centre_eV": -1.61, "lower_mark_eV": null, "upper_mark_eV": -1.0}, "Te 5s": {"electrons_per_atom": 1.8, "centre_eV": -9.86, "lower_mark_eV": -10.2, "upper_mark_eV": -9.7}, "Te 5p": {"electrons_per_atom": 4.8, "centre_eV": -1.46, "lower_mark_eV": -2.5, "upper_mark_eV": -0.5}}, "shares_within_0.3_eV_of_the_valence_band_top_percent": {"Te 5p": 89, "La 4f": 5, "La 5d": 3, "Sc 3d": 1, "the rest": 2}, "shares_within_0.3_eV_of_the_conduction_band_bottom_percent": {"Sc 3d": 42, "La 5d": 38, "Te 5p": 6, "La 4f": 2, "the rest": 11}, "shares_of_the_highest_filled_state_percent": {"Te 5p": 91, "La 4f": 7, "the rest": 1}, "shares_of_the_lowest_empty_state_percent": {"La 5d": 43, "Sc 3d": 37, "Te 5p": 5, "the rest": 14}}, "ground_state": {"method": "r²SCAN+rVV10", "program": "our DFT code", "energy_above_hull_meV_per_atom": 19, "magnetic_order": "none"}, "notes_on_the_results": {"notes": ["Part of La 5d lies far down, among the s bands, which pull its lower mark down to −8.7 eV, and can pull its centre too, which comes out at −2.27 eV, so neither is given as a value.", "Part of Sc 3d lies far down, among the s bands, which pull its lower mark down to −5.4 eV, so that isn't given as a value.", "The highest energy at which K 3p holds most of the states is −13.56 eV, and the next band begins 3.00 eV above that."]}, "run_times": {"this_property": ["Our DFT code, r²SCAN+rVV10 single point with density of states (12 atoms, 48 k-points, 567-point k-mesh for the density of states): 97 s on 16 vCPUs (Intel Xeon)."]}}